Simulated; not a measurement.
{"formula": "Cu3NbTe4", "space_group": "P-43m", "property": "spin–orbit splittings at the band edges", "method": {"name": "r²SCAN with spin–orbit coupling", "program": "dft", "known_error": "In our tests on 11 semiconductors with no atom heavier than tellurium, r²SCAN's split-off energies were typically 5% under the measured ones (in Carrier and Wei, arXiv:cond-mat/0403409), while its gaps are usually too narrow, and its spin splittings have had only one test against measurement (Sakano et al., arXiv:1205.3005)."}, "notes": ["The bands, and so the gap, were made self-consistent with spin–orbit coupling, with no atom moved.", "Coordinates of k are in the reciprocal axes of the conventional cell.", "The remaining notes are on the crystal's structure and ground state.", "r²SCAN+rVV10 puts Cu's and Ag's filled d levels too high, so such a compound's gap is typically 0.6 to 1.1 eV too narrow, and can close."], "structure": {"cell": {"a": 5.905}, "sites": [["Cu", "3c", 0, 0.5, 0.5], ["Nb", "1b", 0.5, 0.5, 0.5], ["Te", "4e", 0.2407, 0.2407, 0.2407]], "relaxed_in": "r²SCAN+rVV10", "starting_structure": "a calculated one from the Materials Project"}, "values": {"r²SCAN_gap_without_the_coupling_eV": 1.09, "r²SCAN_gap_with_the_coupling_eV": 1.0, "valence_top_at": "near k = (0.49, 0.49, 0.49)", "conduction_bottom_at": "near k = (0.5, 0.01, 0)", "valence_split_off_energy_eV": 0.26, "valence_spin_splitting_meV": 2, "conduction_spin_splitting_meV": 2, "conduction_spin_splitting_coefficient_α_eV_Å": 0.11}, "ground_state": {"method": "r²SCAN+rVV10", "program": "dft", "energy_above_hull_meV_per_atom": 0, "magnetic_order": "none"}, "notes_on_the_results": {"notes": ["Without the coupling, the valence edge at R is a threefold level. With it, the edge there is fourfold, counting spins, and a twofold level lies 261 meV lower, which is the split-off energy.", "Without the coupling, the conduction edge isn't a threefold level that lies clear of the other bands, so it gets no split-off energy.", "Spins at the valence edge: the band's two branches lie 1.8 meV apart. The edge lies 0.010 Å⁻¹ from R, where time reversal makes them meet, and 1.0 meV higher than the band there. At R the level is fourfold, or nearly, so no one Rashba coefficient describes it. In the directions that were tried, a step of 0.004 Å⁻¹ parts the two levels nearest the gap as an α of up to 0.07 eV Å would, which doesn't count.", "Spins at the conduction edge: the band's two branches lie 2.4 meV apart. The edge lies 0.011 Å⁻¹ from X, where time reversal makes them meet, and under 1 meV lower than the band there. Near X they part by 2αk, with a linear coefficient α of 0.11 eV Å across [1 0 0] and next to nothing along it. The spins turn the opposite way to k as k goes round the point, in Dresselhaus's pattern. Their component along any one axis makes up at most 50% of their squared length, with each direction of k weighted by its splitting squared. The points that are equivalent to it, or nearly, have other axes, and over them all the share is 33%."]}, "run_times": {"this_property": ["r²SCAN single point, 2 runs (8 atoms): 3 s (54 k-points) and 5 s (256 k-points) on 4 vCPUs (AMD EPYC).", "r²SCAN single point with band energies, 2 runs (8 atoms, 54 k-points): 7 s (bands at 19 k-points) and 17 s (bands at 13 k-points) on 4 vCPUs (AMD EPYC).", "r²SCAN+SOC single point with band energies (8 atoms, 54 k-points, with a search for the band edges): 95 s on 16 vCPUs (AMD EPYC).", "Together these used 27 vCPU-minutes."]}}